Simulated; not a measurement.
{"formula": "Zr2V3Fe", "space_group": "R-3m", "property": "Bader charges", "method": {"name": "r²SCAN, with Bader's analysis of the density", "program": "our DFT code", "known_error": "In our tests on over 100 crystals, our DFT code's and VASP's mean charges of an element differed by 0.01 e in the median, and by about 0.3 e at most, in perchlorates, where our DFT code's match a calculation with all the electrons."}, "notes": ["A Bader charge is not an oxidation state: in a salt it's usually smaller, and in an alloy it also counts how the atoms share the space.", "Our own script averages the atoms' charges, and gives any maximum of the density on a bond between two like atoms of a non-metal or metalloid to those atoms.", "Electrons between the atoms, as in an electride, count as an atom's unless the density has a maximum there.", "The remaining notes are on the crystal's structure and ground state.", "r²SCAN puts the magnetic metals Cr, Fe and Co too low in energy beside many of their compounds, so one that has been made can seem unstable, most of all where that element is among its competing phases.", "r²SCAN can give a metal moments that are too large, or that the real one lacks, and can choose the wrong order."], "values": {"mean_charges_e": {"Zr": 1.08, "V": -0.18, "Fe": -1.63}, "mean_basin_volumes_Å3": {"Zr": 15.7, "V": 15.4, "Fe": 19.2}}, "structure": {"cell": {"a": 5.263, "c": 12.099}, "sites": [["Zr", "6c", 0, 0, 0.3741], ["V", "9d", 0.5, 0, 0.5], ["Fe", "3a", 0, 0, 0]], "relaxed_in": "r²SCAN", "starting_structure": "a calculated one from the Materials Project"}, "ground_state": {"method": "r²SCAN", "program": "our DFT code", "energy_above_hull_meV_per_atom": 3, "magnetic_order": "ferrimagnetic"}, "run_times": {"this_property": ["Our DFT code, r²SCAN single point with Bader charges (6 atoms, 1,024 k-points, spin-polarised): 84 s on 4 vCPUs (AMD EPYC)."]}}